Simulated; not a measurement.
{"formula": "Sr6AsS4", "space_group": "Cmcm", "property": "orbital make-up of the electronic states", "method": {"name": "r²SCAN+rVV10, with Löwdin's projections of the states", "program": "our DFT code", "known_error": "In our tests on 61 crystals, our DFT code and VASP agreed within 0.05 eV on a centre and 1 point on a share nine times in ten, but another choice of orbitals often changes a share by 10 to 60% of itself, and typically moves a centre by 0.1 eV, or by 0.3 for an early metal's d and 0.7 for a metal's p."}, "notes": ["Our DFT code projects the states on free atoms' orbitals, made orthogonal by Löwdin's method, and our own script averages over energy, so counts and shares are approximate.", "A shell's centre is the mean energy of the middle 80% of its filled states, over all its element's atoms, and its marks are the means around their 10% and 90% points. Its count includes its share of the bonds, so a formally empty shell has one too.", "Energies are from the Fermi level, and states are counted down to −17 eV. A shell may have gaps between its marks, so its centre is a mean and needn't be a level. Weight in a distant band can pull a mark far out, and the centre too.", "Densities of states are of both spins, and are converged to about 5%, except beside narrow peaks and in dips. Those at the Fermi level are averaged over about 0.1 eV, so beside a steep edge they take in its tail.", "The rest of the states lies in shells that aren't named, such as most elements' outer s, or in no orbital, as between the atoms. Most metals' empty p shells aren't projected on, so their neighbours' counts and shares take in part of that weight.", "The empty d shell of Sr is projected on for the shares, and not for the counts.", "The d shell of Sr is wide enough to take in part of the neighbours' states, so its weight at the Fermi level can be too high.", "The remaining notes are on the crystal's structure and ground state.", "r²SCAN+rVV10 can give a metal moments that are too large, or that the real one lacks, and can choose the wrong order."], "caution": "The crystal's structure or ground state is in some doubt; see the notes after the results.", "values": {"filled_shells": {"As 4s": {"electrons_per_atom": 1.8, "centre_eV": -10.34, "lower_mark_eV": -10.4, "upper_mark_eV": -10.1}, "As 4p": {"electrons_per_atom": 4.9, "centre_eV": -2.28, "lower_mark_eV": -2.8, "upper_mark_eV": -1.6}, "S 3p": {"electrons_per_atom": 5.4, "centre_eV": -4.16, "lower_mark_eV": -4.9, "upper_mark_eV": -3.6}}, "states_at_the_fermi_level_per_eV_per_atom": 0.024, "mean_states_per_eV_per_atom_in_ranges_from_the_fermi_level": {"−1.5 to 0 eV": 0.082, "−0.3 to 0 eV": 0.063, "0 to 0.3 eV": 0.12, "0 to 1.5 eV": 0.41}, "shares_at_the_fermi_level_percent": {"Sr 4d": 79, "As 4p": 6, "S 3p": 3, "the rest": 12}, "states_at_the_fermi_level_per_eV_per_atom_of_its_element": {"Sr 4d": 0.035, "As 4s": 0.001, "As 4p": 0.017, "S 3p": 0.002}}, "structure": {"cell": {"a": 4.3, "b": 13.972, "c": 21.493}, "sites": [["Sr", "4a", 0, 0, 0], ["Sr", "4c", 0, 0.1776, 0.25], ["Sr", "8f", 0, 0.2731, 0.5855], ["Sr", "8f", 0, 0.4545, 0.1667], ["As", "4c", 0, 0.8408, 0.25], ["S", "8f", 0, 0.0926, 0.123], ["S", "8f", 0, 0.3622, 0.0426]], "relaxed_in": "r²SCAN+rVV10", "starting_structure": "a calculated one from the Alexandria database"}, "ground_state": {"method": "r²SCAN+rVV10", "program": "our DFT code", "energy_above_hull_meV_per_atom": 47, "magnetic_order": "ferromagnetic", "kind_of_order_is_decided_in_this_method": false}, "notes_on_the_results": {"notes": ["Within 1.5 eV of the Fermi level the density of states, per eV and atom and averaged over about 0.1 eV, is highest (0.73) at +1.35 eV. Unaveraged, it is under 0.002, as in a gap or a very light band, from about −1.22 to −0.87 eV.", "The remaining notes are on the crystal's structure and ground state.", "The magnetic order is undecided, since a rougher run with opposed spins, which are slight within the atomic spheres, ended near or below parallel spins and wasn't followed up.", "The ground state's bands, in r²SCAN+rVV10, touch or overlap only slightly, and that functional can close a real gap."]}, "run_times": {"this_property": ["Our DFT code, r²SCAN+rVV10 single point with density of states, 2 runs (22 atoms, 243 k-points, 768-point k-mesh for the density of states, spin-polarised): 3.2 min each on 16 vCPUs (AMD EPYC).", "Of these, the runs added for the analysis of the shells (methods run: r²SCAN+rVV10) used 52 vCPU-minutes.", "Of these, the runs added for the analysis of the Fermi level (methods run: r²SCAN+rVV10) used 51 vCPU-minutes.", "A calculation may also rest on runs that weren't added for it."]}}